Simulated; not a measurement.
{"formula": "SrSn2O3", "space_group": "Pcca", "property": "one free layer's structure and bands, and the energy to peel it off the crystal", "method": {"name": "r²SCAN+rVV10, with HSE06 for the gap that is marked so", "program": "dft", "known_error": "In our tests its exfoliation energies lay within the wide scatter of measurements for three crystals and 35% under the one measurement for a fourth, the gaps of 11 monolayers were on average a fifth narrower than tunnelling spectra give on a substrate (which itself narrows them), and the ionisation energies of three dichalcogenides were within 0.15 eV of the usual values on a substrate, so that with the narrow gaps their affinities came out 0.4 to 0.6 eV too large, while wide-gap BN's ionisation energy was 1.5 eV too small. Those tests were all without HSE06."}, "notes": ["X lies along the layer's a, and Y along its b.", "The layer's other figures leave out spin–orbit coupling.", "The layer was relaxed with about 14 Å of vacuum between its images, keeping its symmetry, and wasn't tested for distortions or unstable vibrations. Its cell is converged to about 0.3% by its stress, with any steps made between relaxations in fixed cells.", "The space group and the ground state are the bulk crystal's, as are the sizes of the errors in the later notes, though their warnings about the method hold for the layer too.", "The remaining notes are on the crystal's structure and ground state.", "The gap in r²SCAN+rVV10 is typically 20 to 30% too narrow, by our tests."], "caution": "Some of these results are doubtful; see the notes after them.", "values": {"exfoliation_energy_meV_per_Å2": 9.2, "exfoliation_energy_meV_per_atom": 22, "exfoliation_energy_from_a_better_stacking_meV_per_Å2": 17.0, "layer_band_gap_eV": 2.95, "layer_gap_is_direct": false, "layer_least_direct_gap_eV": 3.09, "layer_valence_top_at": "Γ", "layer_conduction_bottom_at": "a point 0.7 of the way from Γ to X", "layer_band_gap_hse06_eV": 3.41, "layer_band_gap_with_spin_orbit_eV": 2.94, "layer_ionisation_energy_eV": 5.84, "layer_electron_affinity_eV": 2.89, "layer_magnetic_order": "none", "layer_thickness_between_outermost_nuclei_Å": 5.55, "layer_strain_when_freed_percent": 0.0, "layer_spacing_in_the_crystal_Å": 9.64, "shortest_contact_between_layers_Å": 4.3}, "structure": {"free_layer": {"layer_group_in_its_standard_setting": "pbaa", "cell": {"a": 5.686, "b": 9.831, "gamma": 90.0}, "columns": ["element", "x", "y", "height_Å"], "atoms": [["Sr", 0.25, 0.1241, 0.0], ["Sr", 0.25, 0.6241, 0.0], ["Sr", 0.75, 0.3759, 0.0], ["Sr", 0.75, 0.8759, 0.0], ["Sn", 0.1366, 0.9094, -2.775], ["Sn", 0.3635, 0.4094, -2.775], ["Sn", 0.6365, 0.0906, -2.775], ["Sn", 0.8635, 0.5906, -2.775], ["Sn", 0.1366, 0.4094, 2.775], ["Sn", 0.3635, 0.9094, 2.775], ["Sn", 0.6365, 0.5906, 2.775], ["Sn", 0.8635, 0.0906, 2.775], ["O", 0.0, 0.75, -1.591], ["O", 0.5, 0.25, -1.591], ["O", 0.0694, 0.4518, -1.575], ["O", 0.4306, 0.9518, -1.575], ["O", 0.5694, 0.5482, -1.575], ["O", 0.9306, 0.0482, -1.575], ["O", 0.0694, 0.9518, 1.575], ["O", 0.4306, 0.4518, 1.575], ["O", 0.5694, 0.0482, 1.575], ["O", 0.9306, 0.5482, 1.575], ["O", 0.0, 0.25, 1.591], ["O", 0.5, 0.75, 1.591]], "relaxed_in": "r²SCAN+rVV10"}, "bulk_crystal": {"cell": {"a": 5.686, "b": 9.64, "c": 9.831}, "sites": [["Sr", "4d", 0.25, 0, 0.1241], ["Sn", "8f", 0.1326, 0.2878, 0.4097], ["O", "4c", 0, 0.164, 0.25], ["O", "8f", 0.0722, 0.1637, 0.9511]], "relaxed_in": "r²SCAN+rVV10", "starting_structure": "a calculated one from the Open Quantum Materials Database"}}, "ground_state": {"method": "r²SCAN+rVV10", "program": "dft", "energy_above_hull_meV_per_atom": 139, "magnetic_order": "none"}, "notes_on_the_results": {"notes": ["By an estimate from runs of rigid layers, the crystal would gain 7.7 meV/Å² by sliding its layers to another stacking.", "Where the edges lie is less sure than the gap, since other valleys may come close.", "In HSE06, by the DFT code, at the same positions and without spin–orbit coupling, the layer's gap is 3.41 eV, indirect by 0.20 eV. The crystal's gap in HSE06 is 2.76 eV.", "In the DFT code's r²SCAN+rVV10, the layer's gap is 2.94 eV with spin–orbit coupling and 2.94 eV without.", "The shortest contact between the crystal's layers is Sn–Sn, which may be partly a chemical bond, unlike those in the van der Waals crystals of our tests."]}, "run_times": {"this_property": ["r²SCAN+rVV10 single point, 13 runs (24 atoms): from 13 s (6 k-points, cell with vacuum) to 23 s (36 k-points) on 4 vCPUs (AMD EPYC), summing to 3.8 min.", "r²SCAN+rVV10 single point, 34 runs (24 atoms, 36 k-points): 6 to 14 s each on 16 vCPUs (AMD EPYC), summing to 5.3 min.", "r²SCAN+rVV10 relaxation in a fixed cell (24 atoms, 12 k-points, cell with vacuum, 5 steps): 13 s on 16 vCPUs (AMD EPYC).", "r²SCAN+rVV10 single point with band energies, 8 runs (24 atoms, cell with vacuum): from 7 s (8 k-points, bands at 5 k-points) to 59 s (8 k-points, bands at 19 k-points) on 16 vCPUs, summing to 2.6 min.", "HSE06 single point with band energies, 2 runs (24 atoms, bands at 3 k-points): 23 s (6 k-points, cell with vacuum) and 43 s (16 k-points) on 32 vCPUs (AMD EPYC).", "r²SCAN+rVV10+SOC single point with band energies (24 atoms, 6 k-points, bands at 15 k-points, cell with vacuum): 2.3 min on 16 vCPUs (Intel Xeon).", "Together these used 3.6 vCPU-hours."]}}